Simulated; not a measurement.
{"formula": "Sc6Pd5Zn", "space_group": "Cmmm", "property": "optical response and colour of a metal", "method": {"name": "r²SCAN", "program": "dft", "known_error": "In our tests on 21 metals, its reflectance near 633 nm missed the measured one by 4 percentage points in the median, but by 19 to 28 in copper, TiN and AuAl₂, and in an earlier test by 38 in VN."}, "notes": ["The spectrum is that of independent particles, without local fields or spin–orbit coupling. The free electrons' damping isn't calculated, but taken as 0.1 eV. The transitions between bands are smeared by 0.1 eV, and their lifetimes, which would smooth peaks and dips, are left out.", "A reflectance is a flat surface's at normal incidence, and the colour is that of its mirror reflection in daylight. They and ε are means over polarisations. The film is free-standing and has that mean ε, and the sunlight is AM1.5G. The sphere is far smaller than the wavelength, and a value for a range is a mean over photon energy. The dip is the lowest clear local minimum from 390 to 750 nm, and its place is only rough.", "The lowest plasmon is taken as the first energy at which ε₁ rises through zero with an ε₂ under 2, or under 5 if that zero is sharp. The strongest peak of energy loss can lie far higher. Over 8 eV ε₁ often grazes zero, so the plasmon can be many eV wide, and another zero could have counted. Its energy hasn't been tested against measurement."], "values": {"unscreened_plasma_energy_of_free_electrons_eV": 5.32, "least_unscreened_plasma_energy_over_polarisations_eV": 5.1, "polarisation_of_plasmon_and_onset": "none, as they are those of the mean ε", "lowest_plasmon_eV": 11.28, "interband_onset_eV": null, "reflectance_percent": {"450 nm": 23, "550 nm": 41, "633 nm": 56, "650 nm": 59}, "permittivity_at_633_nm": {"ε1": -4.7, "ε2": 6.2}, "dip_in_reflectance": {"wavelength_nm": 460, "reflectance_percent": 23}, "interband_ε2": {"0.5 eV": 56, "0.75 eV": 26, "1 eV": 16, "1.25 eV": 9.7, "1.5 eV": 7.1, "2 eV": 5.7, "3 eV": 5.6, "5 eV": 13}, "plasmonic_quality_−ε1/ε2_at_633_nm": 0.76, "colour_CIELAB": {"L*": 71, "a*": 6, "b*": 25, "C*": 26}, "sunlight_absorbed_by_an_opaque_piece_percent": 38, "daylight_through_a_10_nm_film_percent": 57, "width_of_hyperbolic_range_eV": 0.0, "absorption_of_a_small_sphere_in_water_um2_per_um3": {"400 to 700 nm": 30, "700 to 1350 nm": 6.9}, "mean_interband_ε2_from_800_to_2500_nm": 20}, "structure": {"cell": {"a": 4.65, "b": 13.98, "c": 6.632}, "sites": [["Sc", "4k", 0, 0, 0.2472], ["Sc", "8n", 0, 0.3326, 0.2494], ["Pd", "2b", 0.5, 0, 0], ["Pd", "4i", 0, 0.1686, 0], ["Pd", "4j", 0, 0.1646, 0.5], ["Zn", "2c", 0.5, 0, 0.5]], "relaxed_in": "r²SCAN", "starting_structure": "a calculated one from the Alexandria database"}, "ground_state": {"method": "r²SCAN", "program": "dft", "energy_above_hull_meV_per_atom": 5, "magnetic_order": "none"}, "notes_on_the_results": {"notes": ["The free electrons' plasma energy is 5.32 eV (5.3 along a, 5.1 along b and 5.5 along c). The mean ε₁ first rises through zero at 2.49 eV, but with an ε₂ of 4.6 that is too damped to count as a plasmon. With such a loss a zero counts only if its width is under a fifth of its energy, and this one's width is 0.84 eV. The lowest zero that is sharp, or has little loss, is the plasmon at 11.28 eV.", "Up to 8 eV, the mean ε₂ of the transitions between bands has a local peak of 14 at 4.7 eV. It is already over 1 at 0.3 eV, the lowest energy that is looked at, so no onset is given. A clear window, in which it stays under 1 just above the plasmon, is looked for only where the plasmon lies under 5 eV.", "At 633 nm, depending on the polarisation, it reflects 53% along a, 55% along b and 59% along c, a contrast of 5 points by the unrounded values.", "Between 0.5 and 5 eV, a small sphere of it in water absorbs with its most prominent peak at 2.40 eV, where its cross-section for each volume is 40 μm² per μm³ and ε is −1.4 + 4.5i for the polarisation that absorbs most. The sphere's plasmon needs ε₁ near −3.5 and a small ε₂.", "From 4.84 eV to 4.90 eV, ε₁ is negative for one polarisation and positive for another. But to count as hyperbolic it has to be larger in size than ε₂ in both, and no such range is 0.05 eV wide. Within that stretch it comes nearest at 4.88 eV, where ε is −0.22 + 13i along a, −0.24 + 14i along b and 0.32 + 14i along c."]}, "run_times": {"this_property": ["r²SCAN single point with independent-particle optics (12 atoms, 320 k-points, 80-point k-mesh for the optics, 206 bands, k·p interpolation between the k-points): 2.5 min on 4 vCPUs (AMD EPYC)."]}}